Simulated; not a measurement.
{"formula": "La4Mg3Al", "space_group": "R-3m", "property": "plasma frequency and Fermi velocity", "method": {"name": "r²SCAN", "program": "The DFT code and BoltzTraP2 26.3.1", "known_error": "In our tests on 28 metals, its plasma frequencies missed the measured ones by 13% in the median and were mostly too high, most of all in the magnets Fe and FeSn, at 1.7 and 2.6 times the measured."}, "notes": ["BoltzTraP2 interpolated the bands from 663 irreducible k-points. The sums over the Fermi surface are at 300 K, without spin–orbit coupling. The plasma frequency is Drude's, unscreened. All electrons are taken to have one mean free path λ, which isn't calculated. Correlations that make electrons heavier are left out."], "values": {"plasma_frequency_eV": 2.45, "rms_fermi_velocity_1e5_m_per_s": 2.49, "resistivity_times_mean_free_path_1e-16_ohm_m2": 22.0, "lowest_plasma_frequency_eV": 2.23, "highest_plasma_frequency_eV": 2.56, "resistivity_times_mean_free_path_along_best_axis_1e-16_ohm_m2": 20.4, "resistivity_times_mean_free_path_along_worst_axis_1e-16_ohm_m2": 26.3}, "structure": {"cell": {"a": 5.552, "c": 27.278}, "sites": [["La", "6c", 0, 0, 0.1285], ["La", "6c", 0, 0, 0.3787], ["Mg", "3a", 0, 0, 0], ["Mg", "6c", 0, 0, 0.2533], ["Al", "3b", 0, 0, 0.5]], "relaxed_in": "r²SCAN", "starting_structure": "a calculated one from the Alexandria database"}, "ground_state": {"method": "r²SCAN", "program": "dft", "energy_above_hull_meV_per_atom": 17, "magnetic_order": "none"}, "notes_on_the_results": {"notes": ["The plasma frequency is 2.56 eV in the ab plane and 2.23 along c, with a root mean square of 2.45. On their own k-mesh, these sums have 1.12 states per eV and atom at the Fermi level.", "The resistivity times λ is 20.4 × 10⁻¹⁶ Ω m² in the ab plane and 26.3 along c, with a harmonic mean of 22.0."]}, "run_times": {"this_property": ["r²SCAN single point with band energies (8 atoms, 196 k-points, bands at 42 k-points): 17 s on 4 vCPUs (AMD EPYC).", "r²SCAN single point with band energies, 6 runs (8 atoms, 196 k-points): from 10 s (bands at 98 k-points) to 28 s (bands at 663 k-points) on 16 vCPUs (AMD EPYC), summing to 2.1 min.", "BoltzTraP2, band interpolation and Boltzmann transport, 4 runs (8 atoms, 6 bands): from 2 s (42 irreducible k-points) to 4 s (663 irreducible k-points) on 4 vCPUs (Intel Xeon), summing to 11 s.", "Together these used 35 vCPU-minutes."]}}